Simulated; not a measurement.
{"formula": "Sr5In4Sn", "space_group": "P4/mmm", "property": "electric field gradients and quadrupole couplings", "method": {"name": "r²SCAN", "program": "dft", "known_error": "In our tests on 74 crystals, 83 quadrupole couplings of various elements lay typically 10% from the measured ones, and within 25% four times in five, though small ones can be far off."}, "notes": ["The gradients are for atoms at rest. Vzz is the tensor's principal value of largest size. A coupling is the size of eQVzz/h, for the isotope's tabulated quadrupole moment Q (Stone, IAEA, INDC(NDS)-0833, 2021). A site's number counts its element's sites in the structure's order.", "Spin–orbit coupling is left out, which can move the gradients at and beside In and Sn. In our tests it moved some heavy elements' by next to nothing, and Bi's in Bi₂Se₃ by over half."], "caution": "Some of these results are doubtful; see the notes after them.", "structure": {"cell": {"a": 4.051, "c": 20.337}, "sites": [["Sr", "1a", 0, 0, 0], ["Sr", "2g", 0, 0, 0.1997], ["Sr", "2g", 0, 0, 0.4008], ["In", "2h", 0.5, 0.5, 0.1021], ["In", "2h", 0.5, 0.5, 0.2963], ["Sn", "1d", 0.5, 0.5, 0.5]], "relaxed_in": "r²SCAN", "starting_structure": "a calculated one from the Alexandria database"}, "values": {"sites": {"Sr1": {"Vzz_1e21_V_per_m2": -0.57, "asymmetry": 0.0, "isotope": "87Sr", "quadrupole_coupling_size_MHz": 4.19, "highest_NQR_line_MHz": 0.698}, "Sr2": {"Vzz_1e21_V_per_m2": 0.6, "asymmetry": 0.0, "isotope": "87Sr", "quadrupole_coupling_size_MHz": 4.39, "highest_NQR_line_MHz": 0.732}, "Sr3": {"Vzz_1e21_V_per_m2": -0.53, "asymmetry": 0.0, "isotope": "87Sr", "quadrupole_coupling_size_MHz": 3.92, "highest_NQR_line_MHz": 0.653}, "In1": {"Vzz_1e21_V_per_m2": -1.1, "asymmetry": 0.0, "Vzz_axis": "along c", "isotope": "115In", "quadrupole_coupling_size_MHz": 20.5, "highest_NQR_line_MHz": 3.42}, "In2": {"Vzz_1e21_V_per_m2": 2.67, "asymmetry": 0.0, "Vzz_axis": "along c", "isotope": "115In", "quadrupole_coupling_size_MHz": 49.8, "highest_NQR_line_MHz": 8.3}, "Sn": {"Vzz_1e21_V_per_m2": -7.06, "asymmetry": 0.0}}}, "ground_state": {"method": "r²SCAN", "program": "dft", "energy_above_hull_meV_per_atom": 75, "magnetic_order": "none"}, "notes_on_the_results": {"notes": ["At In2, a coarser mesh of k-points changes the gradient by 8%.", "By Löwdin's projections, In1's p orbital along the axis of Vzz holds 0.72 electrons, and the two across it 0.70 each on average; In2's p orbital along the axis of Vzz holds 0.67 electrons, and the two across it 0.71 each on average. These counts move charge from anions to cations, so they compare only between sites with like neighbours, and to about 0.03 electron. In our tests an imbalance of under 0.2 electron followed the gradient poorly.", "At Sr1, Sr2, Sr3 and Sn, a coarser mesh of k-points may change the gradient by up to a quarter, or by 0.04 × 10²¹ V/m² where it is small."]}, "run_times": {"this_property": ["r²SCAN single point with electric field gradients, 2 runs (10 atoms): 10 s (576 k-points) and 16 s (1,176 k-points) on 16 vCPUs (AMD EPYC).", "r²SCAN single point (10 atoms, 288 k-points): 33 s on 4 vCPUs (AMD EPYC).", "Together these used 9.1 vCPU-minutes."]}}